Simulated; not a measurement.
{"formula": "Ag2CO3", "space_group": "P2_1/m", "property": "point defect", "of": {"defect": "F on O's site", "site": ["O", "4f", 0.2915, 0.6348, 0.4066]}, "method": {"name": "HSE06 supercell at one k-point, with the atoms held where r²SCAN left them after a search in PBEsol, and corrected for its size", "program": "VASP 6.6.1, with our DFT code for the band gap and the permittivities, and pydefect 0.10.1 for the correction"}, "notes": ["Only the nearest neighbours are listed, so longer bonds may be left out.", "The remaining notes are on the crystal's structure and ground state.", "r²SCAN puts Cu's and Ag's filled d levels too high, so such a compound's gap is typically 0.8 to 1.5 eV too narrow, and can close."], "caution": "Some of these results are doubtful; see the notes after them.", "structure": {"cell": {"a": 3.182, "b": 9.643, "c": 4.901, "beta": 93.57}, "sites": [["Ag", "4f", 0.2359, 0.0716, 0.2007], ["C", "2e", 0.7958, 0.25, 0.715], ["O", "2e", 0.9721, 0.25, 0.9607], ["O", "4f", 0.2915, 0.6348, 0.4066]], "relaxed_in": "r²SCAN", "starting_structure": "a measured one from the Crystallography Open Database"}, "values": {"host_band_gap_eV": 1.88, "stable_charges": null, "transition_levels": [{"charges": "+1/-1", "above_valence_band_eV": null, "below_conduction_band_eV": null}]}, "ground_state": {"method": "r²SCAN", "program": "our DFT code", "energy_above_hull_meV_per_atom": 0, "magnetic_order": "none"}, "notes_on_the_results": {"notes": ["Charges from +1 to −1 were calculated, in a supercell of 72 atoms whose images lie 9.8 Å apart. There, at one mean-value k-point, away from Γ, VASP relaxed eleven defect structures with PBEsol, and then, with r²SCAN, the best at each charge that the defect held. A relaxation stops, often at its first step in the second functional, once it is predicted to gain under 4 meV more in the first or 8 meV in the second, and that gain is counted. One that runs out of steps may have up to 50 meV left. The size correction (after Kumagai and Oba) uses a static permittivity taken as 8.9 to 16.7 by axis. In our DFT code's perturbation theory with r²SCAN a polar vibration is too near zero in frequency to fix the permittivity, and that vibration is taken as real and very soft. Of two sites it is on the one that is lowest at a charge of +1, by 0.26 eV in PBEsol. Its other charges were started only there, and on another site its levels may differ.", "VASP then ran HSE06 on two of the defect's structures and on the perfect cell, with the atoms held. Those are the states that were stable in r²SCAN or might become so, and the hybrid hasn't tested any other charge. The valence-band top is the perfect cell's highest level, moved by r²SCAN's step from its k-point to the true top, and the gap of 1.9 eV is HSE06's by our DFT code.", "As the Fermi level rises through the gap, the defect's charge seems to go from +1 to −1. (+1/−1) isn't settled: at a charge of 0, the search for a trapped electron found only one that has at most a quarter of its orbital on any one atom, and whose depth this method can't give. Such a carrier can still be a small polaron that one atom shares with its neighbours. By r²SCAN or r²SCAN+rVV10, with the self-interaction taken out, most that we examined had over two thirds of their orbital on seven atoms. Whatever that state's energy, the charges +1 and −1 cross 1.80 eV above the valence-band top and 0.08 eV below the conduction-band bottom, so the donor level is at least that deep. The charge of −1 may not be stable at all, since the state at a charge of 0 may lie lower.", "Counting from the valence-band top, the study from r²SCAN's energies, in the same gap, has (+1/−1) unsettled at 1.67 eV.", "At a charge of +1, it has 1 C at 1.39 Å, where O had 1 C at 1.28 Å. At a charge of −1, it has 1 C at 1.40 Å, where O had 1 C at 1.28 Å, and lies 0.4 Å off the site, and one O atom has moved 0.7 Å off its site.", "At a charge of −1, HSE06 leaves a force of 0.7 eV/Å, net of any in the perfect cell, on an atom, so that state might gain up to some tenths of an eV by relaxing."], "on_the_method": {"known_error": "Twenty donors' levels were 0.13 eV from measured ones on average, but the eight deeper than 0.1 eV were 0.3 off and the worst 1.2."}}, "run_times": {"this_property": ["Our DFT code, r²SCAN single point (12 atoms, 56 k-points): 8 s on 4 vCPUs (Intel Xeon 6975P-C).", "Our DFT code, HSE06 single point with band energies (12 atoms, 108 k-points, bands at 5 k-points): 65 s on 16 vCPUs (AMD EPYC).", "Our DFT code, r²SCAN single point with band energies (12 atoms, 135 k-points, bands at 4 k-points): 7 s on 4 vCPUs (Intel Xeon).", "Our DFT code, r²SCAN DFPT Γ-point phonons, permittivity and Born charges with their ground state (12 atoms, 96 k-points, further k-points of its own for the field's response): 5.8 min on 4 vCPUs (Intel Xeon Platinum 8375C).", "Our DFT code, r²SCAN DFPT Γ-point phonons with their ground state (12 atoms, 432 k-points): 5 s on one H100 GPU.", "pydefect, finite-size charge corrections, 17 runs: 2 to 3 s each on 4 vCPUs (AMD EPYC), summing to 40 s.", "Its runs, timed or not, include those on the perfect crystal, and the semilocal search for the defect's structures."]}}